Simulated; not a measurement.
{"formula": "HgS", "space_group": "F-43m", "property": "surface energy and work function", "of": {"face": "(1 1 0)", "termination": "half a plane of HgS, with HgS at 2.08 Å beneath it as cut"}, "method": {"name": "r²SCAN+rVV10 on a slab", "program": "dft", "known_error": "In our r²SCAN tests, work functions were 0.2 eV too low on average and up to 0.7 (37 faces of 16 crystals), and five elements' mean surface energies within 21% of measurement; compounds' are untested."}, "notes": ["The surface stress is rough: in our test on one face of a metal, it went from 0.8 to 1.9 N/m with the mesh and the thickness.", "The cut leaves half of one plane on each side, and a face that ends in a whole plane can have very different values.", "The cut breaks 8.1 Hg–S (2.55 Å) bonds per nm², for the two new faces together.", "The slab is bare and stoichiometric. A learned potential (PET-OMat) chose its cut and starting positions, from which r²SCAN+rVV10 relaxed it. A reconstruction may have been missed, and no other thickness was tried.", "The values leave out spin–orbit coupling.", "The remaining notes are on the crystal's structure and ground state.", "A real form can lie above another if it is made at high pressure or temperature. DFT can also misrank two forms, as r²SCAN puts rutile above anatase, and hcp Co above bcc."], "caution": "Some of these results are doubtful; see the notes after them.", "values": {"surface_energy_J_per_m2": 0.42, "work_function_eV": null, "tensile_surface_stress_averaged_over_directions_N_per_m": 0.4, "outer_atoms_move_out_from_slab_middle_A": {"Hg": -0.62, "S": 0.11}}, "structure": {"cell": {"a": 5.895}, "sites": [["Hg", "4a", 0, 0, 0], ["S", "4c", 0.25, 0.25, 0.25]], "relaxed_in": "r²SCAN+rVV10", "starting_structure": "a measured one from the Crystallography Open Database", "slab": {"atoms": 32, "thickness_A": 16.7, "surface_cell": {"a": 4.17, "b": 11.79, "gamma": 90.0}}}, "ground_state": {"method": "r²SCAN+rVV10", "program": "dft", "energy_above_hull_meV_per_atom": 42, "magnetic_order": "none"}, "notes_on_the_results": {"notes": ["The crystal has next to no gap, but the slab has one of 0.51 eV, and its Fermi level is taken at the middle of that. So its levels are unreliable, and aren't given as values.", "Another cut of this face, which the learned potential puts about as low or lower, wasn't calculated to the end or failed a check.", "The remaining notes are on the crystal's structure and ground state.", "The crystal lies 42 meV per atom above another structure of this formula, a measured one (COD 9012082) in space group P3_221.", "The ground state's bands, in r²SCAN+rVV10, touch or overlap only slightly, and that functional can close a real gap."]}, "run_times": {"this_property": ["The learned potential PET-OMat, first guess at the structure, which DFT may not use (2 atoms): 9 s on 4 vCPUs (AMD EPYC).", "The learned potential PET-OMat, screening and relaxations of candidate slabs, 3 runs (at most 112 atoms): from 39 s (1 face) to 3.0 min (7 faces) on 16 vCPUs (AMD EPYC), summing to 5.6 min.", "r²SCAN+rVV10 relaxation in a fixed cell, 5 runs (cell with vacuum): from 34 s (16 atoms, 63 k-points, 7 steps) to 4.8 min (52 atoms, 20 k-points, 11 steps) on 16 vCPUs (AMD EPYC), summing to 9.2 min.", "r²SCAN+rVV10 single point, 8 runs: from 14 s (2 atoms, 4,212 k-points) to 3.2 min (52 atoms, 42 k-points, cell with vacuum) on 16 vCPUs (AMD EPYC), summing to 7.4 min.", "r²SCAN+rVV10 single point, 2 runs: 36 s (2 atoms, 4,160 k-points) and 37 s (4 atoms, 2,200 k-points) on 4 vCPUs (AMD EPYC).", "r²SCAN+rVV10 single point with band energies, 3 runs (cell with vacuum): from 44 s (20 atoms, 100 k-points, bands at 28 k-points) to 1.9 min (32 atoms, 65 k-points, bands at 21 k-points) on 16 vCPUs (AMD EPYC), summing to 4.3 min.", "Together these used 7.2 vCPU-hours.", "These runs were for 5 cuts of its faces together."]}}